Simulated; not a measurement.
{"formula": "CoIr2", "space_group": "Immm", "property": "magnetocrystalline anisotropy and orbital moments", "method": {"name": "r²SCAN with spin–orbit coupling, in the projected form, by second variation, summed by tetrahedra", "program": "dft", "known_error": "On 20 ferromagnetic metals in our tests, given their measured structures and orders, it had the measured easy direction for 16 and the anisotropy constant within a factor of two for 10, but another order can reverse its sign. r²SCAN has no unique form for spins that can tilt. On 60 random magnets with small cells, in the DFT code but with smearing, older PAW data and coarser k-meshes, the spin–orbit part in its multicollinear form, which we trust less, differed from the projected form's by a median of 21%, and had the other sign for 6. In the projected form, second variation came within 10% of self-consistent runs for 56 of the 58 of those that had both."}, "notes": ["The anisotropy field is 2K/M, the magnetic hardness is √(K/μ₀M²), and the bound on the energy product is for a coercivity as large as that field.", "With so heavy an element, second variation can be a third off a self-consistent result.", "The anisotropy is for 0 K, and includes the dipolar energy. We haven't tested the orbital moments against measurements.", "The remaining notes are on the crystal's structure and ground state.", "r²SCAN puts the magnetic metals Cr, Fe and Co too low in energy beside many of their compounds, so one that has been made can seem unstable, most of all where that element is among its competing phases.", "r²SCAN can give a metal moments that are too large, or that the real one lacks, and can choose the wrong order."], "caution": "The crystal's structure or ground state is in some doubt; see the notes after the results.", "values": {"anisotropy_constant_MJ_per_m3": 0.79, "anisotropy_energy_meV_per_magnetic_atom": 0.2, "easy_axis": "b", "hard_axis": "a", "direction_is_clear_of_the_k_point_error": true, "anisotropy_field_T": 4.2, "magnetic_hardness_parameter": 2.09, "bound_on_the_energy_product_kJ_per_m3": 46, "spin_magnetisation_T": 0.48, "orbital_moments_μB": {"spins along b": {"Co": 0.079, "Ir": 0.017}, "spins along c": {"Co": 0.064, "Ir": -0.005}}}, "structure": {"cell": {"a": 2.68, "b": 3.721, "c": 7.92}, "sites": [["Co", "2a", 0, 0, 0], ["Ir", "4i", 0, 0, 0.3352]], "relaxed_in": "r²SCAN", "starting_structure": "a calculated one from the Alexandria database"}, "ground_state": {"method": "r²SCAN", "program": "dft", "energy_above_hull_meV_per_atom": 47, "magnetic_order": "ferromagnetic", "kind_of_order_is_decided_in_this_method": false}, "notes_on_the_results": {"notes": ["Spin–orbit coupling is added to the collinear state by second variation. In r²SCAN the spin moments within atomic spheres are Co 1.78 μB.", "The easiest direction is b. Spins along c cost 0.196 meV per magnetic atom more, and along a, the hardest, 0.701. The barrier between the first two is K = 0.79 MJ/m³, to within about 0.28 from the k-points and how they are summed.", "In meV per magnetic atom, the energy along c less that along b is made of +0.318 from spin–orbit coupling in second variation with smearing, −0.125 from removing the smearing and +0.003 from the dipolar fields between the atoms (without a sample's shape). Half the change in each element's spin–orbit energy is Co +0.403, Ir −1.013. That splits what two elements cause together equally between them, and would add up to the first part if second order were exact. Here the shares add up to −0.611, which is far from it, so they are at best a rough guide to which element causes the anisotropy.", "Orbital moments are means over a site's atoms, projected on orthogonalised (Löwdin) atomic orbitals, in second variation, and positive where parallel to the atom's spin.", "The dipolar part is summed over the spin density of the run without spin–orbit coupling. It leaves out each atom's field on itself, taking an atom to be all the points that lie nearest to it.", "In its projected form, r²SCAN sees the spin density only along the direction that is being tested, so a tilt of the spins away from that direction has no exchange field.", "By the DFT code's own check, second variation's spin–orbit part may be off even in sign, through terms of higher order in the coupling or too coarse a k-mesh.", "The finest k-mesh has 27,648 points. The directions' energies are summed on it by tetrahedra, which have no smearing but converge more slowly with the k-mesh. The density, the spin and orbital moments and the elements' shares have a Gaussian smearing of 0.1 eV. The PAW data and the cutoff, of 627 eV, are the defaults of the DFT code.", "The remaining notes are on the crystal's structure and ground state.", "The magnetic order is undecided, since the lowest states are too close to rank with confidence."]}, "run_times": {"this_property": ["r²SCAN single point (3 atoms, 1,024 k-points, spin-polarised): 25 s on 4 vCPUs (Intel Xeon).", "NumPy and SciPy, dipolar sum over the spin density: 2 s on 4 vCPUs (Intel Xeon).", "r²SCAN single point with force-theorem magnetic anisotropy, continued from the converged state, 2 runs (3 atoms, 1,024 k-points, spin-polarised): 3.1 min (8,192-point k-mesh for the non-self-consistent bands) and 7.6 min (27,648-point k-mesh for the non-self-consistent bands) on 4 vCPUs (Intel Xeon).", "Together these used 45 vCPU-minutes."]}}